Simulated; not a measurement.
{"formula": "HgCd2", "space_group": "I4/mmm", "property": "orbital make-up of the electronic states", "method": {"name": "r²SCAN, with Löwdin's projections of the states", "program": "our DFT code", "known_error": "In our tests on 61 crystals, our DFT code and VASP agreed within 0.05 eV on a centre and 1 point on a share nine times in ten, but another choice of orbitals often changes a share by 10 to 60% of itself, and typically moves a centre by 0.1 eV, or by 0.3 for an early metal's d and 0.7 for a metal's p."}, "notes": ["Our DFT code projects the states on free atoms' orbitals, made orthogonal by Löwdin's method, and our own script averages over energy, so counts and shares are approximate.", "A shell's centre is the mean energy of the middle 80% of its filled states, over all its element's atoms, and its marks are the means around their 10% and 90% points. Its count includes its share of the bonds, so a formally empty shell has one too.", "In our tests against measurement (in arXiv:1505.05245 and arXiv:2007.11150), r²SCAN put the d states of Zn and Cd 1.6 to 3.2 eV too high.", "Energies are from the Fermi level, and states are counted down to −17 eV. A shell may have gaps between its marks, so its centre is a mean and needn't be a level. Weight in a distant band can pull a mark far out, and the centre too.", "Densities of states are of both spins, and are converged to about 5%, except beside narrow peaks and in dips. Those at the Fermi level are averaged over about 0.1 eV, so beside a steep edge they take in its tail.", "These states are calculated without spin–orbit coupling, which would split Hg 5d."], "caution": "Some of these results are doubtful; see the notes after them.", "structure": {"cell": {"a": 3.984, "c": 8.624}, "sites": [["Hg", "2a", 0, 0, 0], ["Cd", "4e", 0, 0, 0.3338]], "relaxed_in": "r²SCAN", "starting_structure": "a calculated one from the Materials Project"}, "values": {"filled_shells": {"Hg 5d": {"electrons_per_atom": 10.0, "centre_eV": -7.57, "lower_mark_eV": -8.4, "upper_mark_eV": -7.3}, "Cd 4d": {"electrons_per_atom": 10.0, "centre_eV": -9.39, "lower_mark_eV": -9.9, "upper_mark_eV": -8.7}}, "states_at_the_fermi_level_per_eV_per_atom": 0.28, "mean_states_per_eV_per_atom_in_ranges_from_the_fermi_level": {"−1.5 to 0 eV": 0.32, "−0.3 to 0 eV": 0.29, "0 to 0.3 eV": 0.27, "0 to 1.5 eV": 0.32}, "shares_at_the_fermi_level_percent": {"Hg 5d": 1, "Cd 4d": 1, "the rest": 98}, "states_at_the_fermi_level_per_eV_per_atom_of_its_element": {"Hg 5d": 0.008, "Cd 4d": 0.003}}, "ground_state": {"method": "r²SCAN", "program": "our DFT code", "energy_above_hull_meV_per_atom": 0, "magnetic_order": "none"}, "notes_on_the_results": {"notes": ["Within 1.5 eV of the Fermi level the density of states, per eV and atom and averaged over about 0.1 eV, is highest (0.40) at the upper end of that range. Within 1.5 eV of the Fermi level it is lowest (0.25) at +0.55 eV.", "The rest of the states lies in shells that aren't named, such as most elements' outer s, or in no orbital, as between the atoms. At the Fermi level it is so large that the named shells are a poor description. Most metals' empty p shells aren't projected on, so their neighbours' counts and shares take in part of that weight."]}, "run_times": {"this_property": ["Our DFT code, r²SCAN single point with density of states (3 atoms, 10×10×10 k-mesh, 18×18×18 k-mesh for the density of states): 16 s on 4 vCPUs (AMD EPYC)."]}}